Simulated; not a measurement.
{"material": "amorphous Ta₂O₅", "defect": "O vacancy", "method": "These results are calculated by density functional theory, in the hybrid HSE06 unless a key names another functional. The film is modelled by 6 periodic cells, with no surface, which were chosen from 8 for a low energy and a wide gap. First the learned potential PET-MAD-S 1.6 quenched them from the melt at about 70 K/ps, with springs to keep hot anions from pairing. r²SCAN then aged each by keeping whichever of over 100 local disturbances lowered it, and r²SCAN+rVV10 relaxed it to zero stress. Plain r²SCAN then relaxed its atoms once more. Each site is a random O atom of a cell. The film only relaxes about the defect, and isn't melted or annealed with it. The search can move the defect by a bond or more, and to another place at each charge. Our plane-wave PAW DFT code relaxed each charge at fixed volume and spin, first in r²SCAN (500 eV) from distorted starts and from the neighbouring charges' structures, and then in HSE06 (450 eV) from the best of those, at Γ. Spin–orbit coupling and zero-point motion are left out. Charged cells have Kumagai and Oba's correction, and vertical levels that of Gake et al., both in our own code, with the film's dielectric constants from perturbation theory in r²SCAN, at Γ in one to three of its cells. A carrier that is trapped away from the defect gets a point charge of its own, even in a neutral cell. Where such a neutral has one pair and no spin, the defect's point charge is shifted by the dipole of the ions' moves. With a distant carrier the correction is rough, and can be off by more than the error stated below.", "known_error": "In our tests, mostly on vacancies, H and main-group guests in oxides and nitrides, a site's thermodynamic level in HSE06 moved by 0.05 eV in VASP at the same structures (root mean square), by 0.2 in a cell four times as large, and by 0.2 with 60% more starts, which moved a mean of six sites by 0.1. Most hardly moved, and a few by 1 eV or more. Those starts moved HSE06's vertical levels by 0.4 eV, and formation energies in both HSE06 and r²SCAN by 0.2, apart from two sites in Si₃N₄. Where we compared them, HSE06's gaps of such cells lay from about 1.5 eV under measured ones (SiO₂ and AlN) to about 1 over (Nb₂O₅), so whether a level near an edge is in a real film's gap isn't settled.", "check_against_measurements": "In HSE06, eleven vertical levels in amorphous oxides were 0.9 eV from measured absorption, photoemission and detrapping energies (root mean square), which misses our bar of 0.6, though an absorption also has the attraction that these leave out. The error in a change was 1.2 eV, against 2.1 for predicting none. HSE06's thermodynamic levels in two silicate glasses failed against redox potentials in melts: under 80% of pairs were in order, and changes were worse than predicting none. A melt compensates each charge and these cells don't, and the errors follow the defect's charge, by about 1 eV for each unit.", "definitions": "A level is the Fermi level at which two relaxed charges are equal in energy, whatever barrier lies between them. A vertical level keeps the atoms of its first charge, and has no attraction between electron and hole. Each method's edges are its own highest filled and lowest empty levels of the same cell with nothing added. They can be tail states, and they and the film's own traps can lie on the miscoordinated atoms that a fast quench leaves. U is the level at which a charge gains an electron less that at which it loses one. It is given only at sites where every carrier is on or beside the defect, so its mean needn't be the difference of the mean levels. A carrier counts as spread if under about half of it lies in a sphere of 15 atoms' volume. So small a cell can't hold a shallow, hydrogen-like state. A state with no unpaired electron is spin-restricted. Each method has its own state of each charge, which is the lowest that it found before any correction, except that one with a spread carrier has to be 0.7 eV lower to count, and one with a carrier trapped elsewhere 0.5 eV. Charges that weren't tried can be lower, as the film itself can trap further carriers. A bond is any contact within 0.45 Å of the covalent radii's sum that no third atom bridges at over 80°. But two cations, or two anions, that have two N or O neighbours in common count as bonded only if they share a filled orbital near the gap. Formation energies have the Fermi level at the method's own valence edge, and exchange atoms with O₂ molecules. They leave out what the glass itself gained, where undoing the defect shows a gain. That as first relaxed is of the vacancy where it was made, with no search. An atom's spin or share is that in its Voronoi cell. Where a state lists contacts between the film's cations, two that have an N or O neighbour in common appear only if they share a filled orbital near the gap. A real bond can be missing from that list.", "charges_tried": ["+2", "+1", "0", "−1", "−2"], "site": "12 of 12", "place_angstrom": [7.59, 6.25, 7.73], "bonds_of_the_O_that_was_there_in_r2scan": "Ta at 1.94, Ta at 2.14, Ta at 2.19 Å", "the_host_cells_atoms_by_number_of_bonds_in_r2scan": {"O": {"2": 54, "3": 21}, "Ta": {"4": 1, "5": 9, "6": 18, "7": 2}}, "structure_before_relaxing_made_from_the_r2scan_host": {"lattice_angstrom": [[11.771, -0.259, -0.158], [-0.258, 11.714, 0.072], [-0.147, 0.063, 10.835]], "positions_angstrom": {"O1": [6.88, 5.65, 2.78], "O2": [3.8, 0.93, 8.19], "O3": [10.75, 1.14, 3.87], "O4": [6.19, 8.53, 7.12], "O5": [8.62, 11.17, 3.33], "O6": [0.07, 5.25, 7.31], "O7": [11.25, 5.93, 4.68], "O8": [5.7, 2.17, 9.89], "O9": [4.79, 5.9, 7.98], "O10": [0.36, 3.97, 9.86], "O11": [8.88, 4.71, 0.42], "O12": [8.34, 9.63, 6.53], "O13": [4.68, 4.22, 3.54], "O14": [10.03, 8.7, 3.91], "O15": [6.92, 3.32, 1.42], "O16": [3.72, 3.0, 0.75], "O17": [0.02, 7.33, 10.18], "O18": [7.99, 8.76, 2.0], "O19": [2.47, 4.02, 6.28], "O20": [2.38, 10.32, 9.46], "O21": [5.54, 10.63, 3.24], "O22": [1.29, 1.76, 7.26], "O23": [2.24, 11.01, 6.67], "O24": [1.93, 5.25, 3.95], "O25": [4.18, 1.75, 5.39], "O26": [5.2, 10.63, 8.81], "O27": [0.22, 9.36, 5.98], "O28": [8.71, 3.28, 3.51], "O29": [5.91, 9.42, 0.52], "O30": [2.63, 3.12, 8.89], "O31": [11.24, 0.87, 9.79], "O32": [4.19, 6.58, 5.5], "O33": [7.0, 7.18, 4.82], "O34": [10.67, 11.43, 1.7], "O35": [6.95, 1.12, 4.34], "O36": [3.32, 9.97, 1.47], "O37": [2.08, 2.46, 3.25], "O38": [4.24, 0.28, 0.14], "O39": [1.94, 1.11, 10.06], "O40": [7.75, 3.27, 7.35], "O41": [1.88, 0.48, 1.67], "O42": [-0.07, 3.37, 5.35], "O43": [5.27, 11.01, 6.23], "O44": [9.28, 1.61, 5.73], "O45": [8.77, 1.92, 9.84], "O46": [9.37, 9.86, 0.3], "O47": [9.12, 7.62, 10.1], "O48": [10.74, 8.2, 1.55], "O49": [4.25, 6.86, 3.08], "O50": [7.81, 0.35, 7.66], "O51": [9.7, 5.87, 2.59], "O52": [6.9, 6.97, 10.6], "O53": [10.74, 9.3, 8.57], "O54": [1.86, 6.74, 6.01], "O55": [1.03, 7.52, 3.08], "O56": [8.87, 1.57, 1.63], "O57": [0.51, 10.06, 0.28], "O58": [6.21, 4.84, 5.71], "O59": [0.43, 10.75, 3.52], "O60": [9.99, 5.4, 8.98], "O61": [2.64, 8.86, 4.65], "O62": [4.86, 3.24, 7.58], "O63": [4.79, 1.31, 2.74], "O64": [1.16, 0.84, 4.98], "O65": [9.68, 7.58, 6.49], "O66": [11.65, 2.16, 1.5], "O67": [6.76, 0.35, 0.83], "O68": [10.55, 11.29, 6.5], "O69": [6.91, 4.48, 9.39], "O70": [3.49, 8.67, 7.61], "O71": [2.02, 6.32, 8.67], "O72": [3.15, 11.3, 4.21], "O73": [10.78, 2.15, 7.67], "O74": [7.52, 9.66, 9.23], "Ta75": [7.51, 8.73, 10.9], "Ta76": [8.28, 4.61, 2.24], "Ta77": [7.33, 2.0, 0.21], "Ta78": [5.55, 5.86, 4.2], "Ta79": [9.51, 9.79, 2.37], "Ta80": [8.82, 1.89, 7.7], "Ta81": [6.67, 10.31, 7.66], "Ta82": [0.74, 2.27, 9.05], "Ta83": [7.74, 7.66, 6.42], "Ta84": [3.79, 2.84, 2.63], "Ta85": [1.61, 10.39, 4.97], "Ta86": [8.26, 5.8, 9.72], "Ta87": [5.14, 0.19, 4.53], "Ta88": [2.67, 7.04, 4.08], "Ta89": [10.46, 1.18, 0.57], "Ta90": [0.7, 1.01, 3.05], "Ta91": [11.39, 1.3, 5.82], "Ta92": [3.27, 2.45, 6.86], "Ta93": [0.82, 4.99, 5.5], "Ta94": [3.26, 6.86, 7.36], "Ta95": [0.15, 5.69, 9.08], "Ta96": [8.71, 1.35, 3.82], "Ta97": [3.45, 10.6, 8.03], "Ta98": [10.39, 9.36, 6.75], "Ta99": [3.81, 2.0, 9.96], "Ta100": [5.1, 10.8, 1.44], "Ta101": [10.8, 8.6, 10.43], "Ta102": [10.94, 7.14, 3.25], "Ta103": [6.14, 4.61, 7.6], "Ta104": [2.13, 10.98, 0.42]}}, "gap_in_hse06_ev": 4.88, "gap_in_r2scan_ev": 3.79, "levels": [{"charges": "+2/+1", "above_valence_edge_in_hse06_ev": null, "below_conduction_edge_in_hse06_ev": null, "notes_on_hse06": ["Here there is no value, as our model of point charges can't reliably place the carriers of charge +1."]}, {"charges": "+1/0", "above_valence_edge_in_hse06_ev": null, "below_conduction_edge_in_hse06_ev": null, "notes_on_hse06": ["Here there is no value, as our model of point charges can't reliably place the carriers of charge +1."]}, {"charges": "0/−1", "above_valence_edge_in_hse06_ev": 4.64, "below_conduction_edge_in_hse06_ev": 0.24, "above_valence_edge_in_r2scan_ev": 3.89, "notes_on_hse06": ["Here a carrier lies mainly on the film's atoms beyond the defect's first neighbours at charge 0, in a trap that the film has anyway or that the defect made, or the defect has moved."]}, {"charges": "−1/−2", "above_valence_edge_in_hse06_ev": 4.41, "below_conduction_edge_in_hse06_ev": 0.46, "above_valence_edge_in_r2scan_ev": 3.6}, {"charges": "0/−2", "above_valence_edge_in_hse06_ev": 4.53, "below_conduction_edge_in_hse06_ev": 0.35, "above_valence_edge_in_r2scan_ev": 3.75, "notes_on_hse06": ["Here a carrier lies mainly on the film's atoms beyond the defect's first neighbours at charge 0, in a trap that the film has anyway or that the defect made, or the defect has moved."]}], "vertical_levels": [{"from_charge": "−1", "to_charge": "0", "above_valence_edge_in_hse06_ev": 3.23, "below_conduction_edge_in_hse06_ev": 1.65}, {"from_charge": "−1", "to_charge": "−2", "above_valence_edge_in_hse06_ev": 5.04, "below_conduction_edge_in_hse06_ev": -0.17, "notes_on_hse06": ["Here it lies within the conduction band."]}, {"from_charge": "−2", "to_charge": "−1", "above_valence_edge_in_hse06_ev": 3.64, "below_conduction_edge_in_hse06_ev": 1.24}], "neutral_formation_energy_as_first_relaxed_in_hse06_ev": 5.8, "neutral_formation_energy_as_first_relaxed_in_r2scan_ev": 5.89, "states_in_hse06": [{"charge": "+2", "unpaired_electrons": 0, "lowest_of_the_charges_tried_at_fermi_levels": "unknown, as one charge has no reliable energy", "formation_energy_in_r2scan_ev": -1.29, "correction_included_in_hse06_ev": 0.1, "O_atoms_that_moved_over_1.2_angstrom_and_may_have_moved_the_defect": 1, "unpaired_electrons_tried_in_either_method": [0], "starts": {"HSE06": 1, "r²SCAN": 8}, "largest_force_ev_per_angstrom": 0.026, "relaxed_positions_of_atoms_that_moved_over_0.15_angstrom": {"O1": [6.89, 5.49, 2.78], "O4": [6.59, 8.62, 6.66], "O6": [-0.03, 5.5, 7.43], "O7": [11.06, 5.89, 4.67], "O8": [5.79, 2.42, 9.93], "O9": [4.87, 5.9, 7.8], "O10": [0.56, 3.99, 9.86], "O11": [8.35, 4.19, 0.3], "O12": [8.57, 10.08, 6.01], "O14": [9.59, 8.39, 3.86], "O15": [6.69, 3.06, 1.74], "O23": [2.12, 10.85, 6.71], "O24": [1.76, 5.19, 4.05], "O26": [5.24, 10.47, 8.77], "O27": [0.03, 9.34, 5.96], "O28": [8.59, 3.22, 3.75], "O32": [4.1, 6.57, 5.37], "O33": [6.71, 7.44, 4.31], "O35": [6.94, 0.99, 4.46], "O40": [7.67, 3.15, 7.54], "O42": [-0.15, 3.42, 5.56], "O44": [9.28, 1.5, 5.86], "O47": [9.21, 7.51, 10.32], "O48": [10.75, 8.31, 1.65], "O49": [4.03, 6.85, 2.92], "O50": [7.88, 0.23, 7.8], "O51": [9.68, 5.6, 2.26], "O52": [6.97, 6.88, 10.77], "O55": [0.82, 7.23, 2.96], "O56": [8.89, 1.71, 1.73], "O58": [6.32, 5.05, 5.55], "O59": [0.2, 10.78, 3.61], "O60": [10.16, 5.3, 9.4], "O61": [2.31, 8.79, 4.47], "O62": [4.92, 3.27, 7.42], "O65": [9.32, 7.71, 6.49], "O68": [10.72, 11.35, 6.82], "O69": [7.5, 5.57, 8.39], "O74": [7.55, 9.38, 9.05], "Ta76": [8.14, 4.31, 2.31], "Ta78": [5.42, 6.04, 4.0], "Ta80": [8.83, 1.81, 7.83], "Ta83": [7.99, 8.34, 5.41], "Ta86": [8.43, 5.76, 9.96], "Ta88": [2.47, 6.97, 4.01], "Ta93": [0.71, 5.06, 5.64], "Ta95": [0.32, 5.75, 9.19], "Ta96": [8.68, 1.27, 3.96], "Ta98": [10.36, 9.49, 6.83], "Ta102": [10.75, 6.9, 3.13], "Ta103": [6.2, 4.63, 7.3]}}, {"charge": "+1", "unpaired_electrons": 1, "carriers": "bound, but perhaps away from the defect", "lowest_of_the_charges_tried_at_fermi_levels": "unknown, as one charge has no reliable energy", "O_atoms_that_moved_over_1.2_angstrom_and_may_have_moved_the_defect": 1, "atoms_with_most_spin": [{"atom": "Ta83", "spin": 0.7, "from_where_the_vacancy_was_made_angstrom": 3.1, "bonds": "O at 1.91, O at 1.91, O at 1.93, O at 2.05, O at 2.34 Å"}], "unpaired_electrons_tried_in_either_method": [1], "starts": {"HSE06": 1, "r²SCAN": 14}, "largest_force_ev_per_angstrom": 0.029, "relaxed_positions_of_atoms_that_moved_over_0.15_angstrom": {"O1": [6.88, 5.47, 2.78], "O4": [6.47, 8.62, 6.64], "O6": [-0.05, 5.5, 7.42], "O7": [11.06, 5.87, 4.64], "O8": [5.79, 2.44, 9.93], "O9": [4.86, 5.91, 7.8], "O10": [0.56, 4.0, 9.86], "O11": [8.33, 4.19, 0.28], "O12": [8.48, 10.05, 6.29], "O14": [9.62, 8.36, 3.84], "O15": [6.7, 3.05, 1.74], "O18": [7.88, 8.86, 1.95], "O24": [1.75, 5.19, 4.05], "O26": [5.27, 10.48, 8.74], "O27": [0.07, 9.41, 6.0], "O28": [8.61, 3.25, 3.75], "O31": [11.33, 0.94, 9.91], "O32": [4.08, 6.56, 5.36], "O33": [6.63, 7.46, 4.24], "O40": [7.67, 3.18, 7.55], "O42": [-0.17, 3.42, 5.56], "O44": [9.27, 1.54, 5.86], "O47": [9.2, 7.51, 10.32], "O48": [10.74, 8.32, 1.65], "O49": [4.0, 6.83, 2.91], "O50": [7.85, 0.28, 7.83], "O51": [9.67, 5.61, 2.23], "O52": [6.96, 6.87, 10.77], "O55": [0.82, 7.25, 2.95], "O56": [8.89, 1.72, 1.74], "O58": [6.31, 5.04, 5.54], "O59": [0.26, 10.79, 3.6], "O60": [10.14, 5.29, 9.39], "O61": [2.33, 8.8, 4.49], "O62": [4.92, 3.28, 7.42], "O65": [9.46, 7.78, 6.4], "O68": [10.68, 11.36, 6.76], "O69": [7.49, 5.6, 8.38], "O74": [7.54, 9.36, 9.06], "Ta76": [8.14, 4.31, 2.3], "Ta78": [5.39, 6.03, 3.99], "Ta83": [7.89, 8.3, 5.41], "Ta86": [8.42, 5.76, 9.95], "Ta88": [2.46, 6.97, 4.01], "Ta93": [0.7, 5.05, 5.63], "Ta95": [0.3, 5.75, 9.19], "Ta96": [8.69, 1.29, 3.96], "Ta98": [10.33, 9.45, 6.86], "Ta102": [10.74, 6.89, 3.11], "Ta103": [6.19, 4.65, 7.29]}}, {"charge": "0", "unpaired_electrons": 0, "carriers": "some trapped elsewhere in the film", "lowest_of_the_charges_tried_at_fermi_levels": "unknown, as one charge has no reliable energy", "formation_energy_in_r2scan_ev": 5.71, "correction_included_in_hse06_ev": 0.06, "O_atoms_that_moved_over_1.2_angstrom_and_may_have_moved_the_defect": 1, "trapped_pairs": [{"what": "a pair of electrons", "mainly_on": [{"atom": "Ta83", "share": 0.31, "from_where_the_vacancy_was_made_angstrom": 3.4, "bonds": "O at 1.87, O at 1.96, O at 2.01, O at 2.06, O at 2.13 Å"}, {"atom": "Ta79", "share": 0.28, "from_where_the_vacancy_was_made_angstrom": 6.2, "bonds": "O at 1.83, O at 2.00, O at 2.04, O at 2.21, O at 2.21, O at 2.22 Å"}]}], "other_minima": [{"uncorrected_energy_over_this_in_hse06_ev": 0.34, "unpaired_electrons": 2}, {"uncorrected_energy_over_this_in_hse06_ev": 0.43, "unpaired_electrons": 2}], "unpaired_electrons_tried_in_either_method": [0, 2], "starts": {"HSE06": 4, "r²SCAN": 22}, "largest_force_ev_per_angstrom": 0.02, "relaxed_positions_of_atoms_that_moved_over_0.15_angstrom": {"O1": [6.93, 5.45, 2.75], "O3": [10.74, 1.31, 3.98], "O4": [6.51, 8.75, 6.34], "O5": [8.62, 11.31, 3.6], "O6": [-0.11, 5.65, 7.32], "O7": [11.12, 5.7, 4.4], "O8": [5.74, 2.45, 9.91], "O9": [4.84, 5.91, 7.75], "O10": [0.52, 3.97, 9.78], "O11": [8.19, 4.11, 0.19], "O12": [8.54, 10.11, 6.32], "O13": [4.58, 4.32, 3.48], "O14": [9.63, 7.88, 3.79], "O15": [6.62, 3.03, 1.75], "O17": [0.1, 7.24, 10.28], "O18": [8.28, 9.23, 1.8], "O19": [2.4, 4.12, 6.4], "O20": [2.53, 10.39, 9.44], "O23": [2.15, 10.77, 6.64], "O24": [1.87, 5.15, 4.07], "O25": [3.98, 1.71, 5.4], "O26": [5.27, 10.41, 8.68], "O27": [0.06, 9.31, 5.93], "O28": [8.6, 3.35, 3.82], "O29": [6.1, 9.39, 0.47], "O32": [4.11, 6.63, 5.3], "O33": [6.73, 7.5, 4.15], "O34": [10.4, 11.41, 1.72], "O35": [6.84, 1.14, 4.48], "O36": [3.46, 9.94, 1.37], "O40": [7.67, 3.2, 7.56], "O41": [1.73, 0.18, 1.82], "O42": [-0.07, 3.41, 5.66], "O43": [5.13, 11.07, 6.24], "O44": [9.28, 1.52, 5.9], "O45": [8.77, 1.78, 9.93], "O46": [9.52, 9.78, -0.31], "O47": [9.29, 7.44, 10.27], "O49": [4.07, 6.88, 2.86], "O50": [7.79, 0.28, 7.8], "O51": [9.73, 5.41, 1.93], "O52": [7.1, 6.93, 10.87], "O53": [10.96, 9.0, 8.54], "O55": [0.92, 7.02, 2.7], "O56": [8.88, 1.91, 1.72], "O57": [0.7, 9.95, 0.24], "O58": [6.34, 5.12, 5.52], "O59": [-0.15, 10.71, 3.71], "O60": [10.09, 5.2, 9.32], "O61": [2.14, 8.8, 4.25], "O62": [4.94, 3.29, 7.38], "O63": [4.67, 1.37, 2.85], "O65": [9.4, 7.8, 6.35], "O68": [10.79, 11.33, 6.78], "O69": [7.43, 5.64, 8.4], "O72": [3.06, 11.15, 4.23], "O74": [7.47, 9.2, 8.92], "Ta75": [7.71, 8.74, 10.76], "Ta76": [8.14, 4.22, 2.27], "Ta78": [5.47, 6.11, 3.96], "Ta79": [9.64, 9.72, 2.93], "Ta80": [8.79, 1.81, 7.85], "Ta81": [6.73, 10.19, 7.48], "Ta83": [8.11, 8.45, 5.17], "Ta85": [1.41, 10.38, 4.93], "Ta86": [8.41, 5.73, 9.96], "Ta87": [4.99, 0.21, 4.52], "Ta88": [2.49, 6.95, 3.91], "Ta93": [0.7, 5.1, 5.61], "Ta96": [8.61, 1.35, 4.03], "Ta100": [5.24, 10.73, 1.37], "Ta102": [10.82, 6.68, 2.8], "Ta103": [6.2, 4.68, 7.26]}}, {"charge": "−1", "unpaired_electrons": 1, "carriers": "on or beside the defect", "lowest_of_the_charges_tried_at_fermi_levels": "unknown, as one charge has no reliable energy", "formation_energy_in_r2scan_ev": 9.6, "correction_included_in_hse06_ev": 0.11, "O_atoms_that_moved_over_1.2_angstrom_and_may_have_moved_the_defect": 1, "shortest_new_or_shortened_unbridged_contacts_between_the_films_cations": ["Ta83–Ta86 at 2.96 Å"], "atoms_with_most_spin": [{"atom": "Ta86", "spin": 0.34, "from_where_the_vacancy_was_made_angstrom": 1.5, "bonds": "O at 1.89, O at 1.91, O at 1.98, O at 2.03, Ta at 2.96 Å"}, {"atom": "Ta83", "spin": 0.17, "from_where_the_vacancy_was_made_angstrom": 1.9, "bonds": "O at 1.85, O at 1.90, O at 1.92, O at 2.04, Ta at 2.96 Å"}, {"atom": "Ta103", "spin": 0.14, "from_where_the_vacancy_was_made_angstrom": 2.3, "bonds": "O at 1.88, O at 1.90, O at 1.92, O at 1.92, O at 2.06 Å"}], "unpaired_electrons_tried_in_either_method": [1], "starts": {"HSE06": 2, "r²SCAN": 24}, "largest_force_ev_per_angstrom": 0.02, "relaxed_positions_of_atoms_that_moved_over_0.15_angstrom": {"O1": [7.06, 5.52, 3.0], "O4": [6.26, 8.53, 7.37], "O5": [8.88, 11.01, 3.58], "O6": [-0.07, 5.43, 7.23], "O7": [11.16, 5.75, 4.44], "O8": [5.77, 2.39, 10.0], "O10": [0.34, 4.13, 9.77], "O11": [9.26, 3.38, 0.71], "O14": [10.19, 8.48, 3.78], "O15": [6.87, 3.47, 1.42], "O18": [8.3, 8.88, 2.03], "O29": [6.05, 9.55, 0.68], "O31": [11.18, 1.34, 10.1], "O33": [6.89, 7.02, 5.07], "O34": [10.69, 11.78, 1.74], "O35": [6.95, 0.97, 4.4], "O43": [5.12, 10.94, 6.29], "O45": [8.56, 1.79, 9.68], "O46": [9.6, 10.0, 0.37], "O47": [9.19, 7.93, 9.99], "O48": [10.94, 8.24, 1.44], "O50": [7.64, 0.41, 7.47], "O51": [9.75, 5.75, 2.11], "O52": [7.01, 7.24, 10.51], "O53": [10.92, 9.37, 8.49], "O55": [1.05, 7.3, 2.91], "O56": [8.73, 1.3, 1.84], "O57": [0.53, 10.27, 0.22], "O58": [6.0, 4.68, 5.73], "O59": [0.16, 10.73, 3.48], "O60": [9.89, 5.59, 9.0], "O61": [2.47, 8.85, 4.44], "O62": [4.74, 3.16, 7.81], "O66": [11.74, 2.46, 1.84], "O69": [7.01, 4.87, 9.22], "O74": [7.59, 10.04, 9.4], "Ta75": [7.67, 8.95, 11.02], "Ta76": [8.39, 4.39, 2.28], "Ta79": [9.93, 9.91, 2.39], "Ta81": [6.68, 10.34, 7.83], "Ta86": [8.18, 6.37, 9.17], "Ta89": [10.42, 1.75, 0.82], "Ta95": [0.09, 5.82, 9.01], "Ta96": [8.7, 1.15, 3.86], "Ta99": [3.9, 2.08, 9.85], "Ta101": [10.9, 8.75, 10.37], "Ta102": [10.96, 6.97, 2.98], "Ta104": [2.17, 11.12, 0.35]}}, {"charge": "−2", "unpaired_electrons": 0, "carriers": "on or beside the defect", "lowest_of_the_charges_tried_at_fermi_levels": "unknown, as one charge has no reliable energy", "formation_energy_in_r2scan_ev": 13.21, "correction_included_in_hse06_ev": 0.34, "O_atoms_that_moved_over_1.2_angstrom_and_may_have_moved_the_defect": 1, "shortest_new_or_shortened_unbridged_contacts_between_the_films_cations": ["Ta83–Ta86 at 2.82 Å", "Ta83–Ta103 at 3.60 Å"], "unpaired_electrons_tried_in_either_method": [0], "starts": {"HSE06": 1, "r²SCAN": 25}, "largest_force_ev_per_angstrom": 0.019, "relaxed_positions_of_atoms_that_moved_over_0.15_angstrom": {"O1": [7.06, 5.5, 2.99], "O4": [6.22, 8.56, 7.31], "O5": [8.88, 11.0, 3.58], "O6": [-0.08, 5.41, 7.23], "O7": [11.15, 5.74, 4.44], "O8": [5.77, 2.36, 9.99], "O10": [0.3, 4.12, 9.77], "O11": [9.26, 3.37, 0.71], "O12": [8.38, 9.64, 6.76], "O14": [10.19, 8.48, 3.78], "O18": [8.3, 8.88, 2.03], "O23": [2.16, 10.86, 6.62], "O29": [6.04, 9.56, 0.69], "O31": [11.19, 1.33, 10.09], "O33": [6.87, 6.92, 5.12], "O34": [10.69, 11.78, 1.74], "O35": [6.95, 0.96, 4.39], "O43": [5.1, 10.95, 6.29], "O45": [8.57, 1.77, 9.67], "O46": [9.6, 10.01, 0.38], "O47": [9.18, 7.92, 10.03], "O48": [10.95, 8.25, 1.46], "O50": [7.61, 0.42, 7.45], "O51": [9.75, 5.74, 2.1], "O52": [6.97, 7.28, 10.48], "O53": [10.92, 9.31, 8.49], "O55": [1.04, 7.29, 2.91], "O56": [8.74, 1.29, 1.84], "O57": [0.53, 10.26, 0.21], "O58": [5.99, 4.62, 5.73], "O59": [0.16, 10.73, 3.47], "O60": [9.88, 5.61, 8.98], "O61": [2.47, 8.85, 4.43], "O62": [4.72, 3.17, 7.86], "O66": [11.74, 2.46, 1.84], "O69": [7.0, 4.81, 9.28], "O74": [7.59, 10.08, 9.43], "Ta75": [7.67, 8.96, 11.02], "Ta76": [8.38, 4.39, 2.28], "Ta79": [9.93, 9.91, 2.38], "Ta81": [6.69, 10.33, 7.83], "Ta83": [7.75, 7.63, 6.65], "Ta86": [8.14, 6.38, 9.16], "Ta89": [10.42, 1.75, 0.82], "Ta95": [0.05, 5.81, 9.01], "Ta96": [8.71, 1.14, 3.86], "Ta99": [3.9, 2.08, 9.82], "Ta101": [10.9, 8.72, 10.38], "Ta102": [10.96, 6.96, 2.99], "Ta104": [2.17, 11.12, 0.34]}}]}